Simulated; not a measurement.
{"formula": "Bi3InTe6", "space_group": "R3m", "property": "refractive index and optical absorption", "method": {"name": "r²SCAN+rVV10 by independent particles, moved to HSE06's gap, without excitons, local fields, phonons or spin–orbit coupling", "program": "dft", "known_error": "In our test on PbTe, whose gap spin–orbit coupling nearly closes, this method falsely made it a solar cell of 28% efficiency."}, "notes": ["Local fields would lower the index and the absorption most for light polarised perpendicular to its layers. In our tests on four layered semiconductors, that index less the one within the layers was 0.2 to 0.6 too high, so a large birefringence may be half the real one, and a small one many times too small or of the wrong sign. If p, d or f levels of Bi and Te form a band edge, spin–orbit coupling mixes them, which can brighten a weak or forbidden transition, though not one that parity forbids.", "The onsets share the error of HSE06's gap. In our tests on 56 compounds of Tl, Pb or Bi, HSE06 without spin–orbit coupling missed the measured gap by 0.5 eV on average, and was usually too wide.", "Coordinates of k are in the reciprocal axes of the conventional cell.", "The remaining notes are on the crystal's structure and ground state.", "Without spin–orbit coupling, the gap in r²SCAN+rVV10 of a compound of Pb, Bi or Po can be far wider than the real one, as it is in PbTe and Bi₂Te₃.", "With spin–orbit coupling a gap in r²SCAN+rVV10 is usually too narrow, so it needn't be nearer the real one than the gap without."], "caution": "Some of these results are doubtful; see the notes after them.", "values": {"refractive_index_at_long_wavelengths": 4.8, "electronic_permittivity": 23.1, "refractive_index_at_589_nm": 5.57, "refractive_index_at_589_nm_by_polarisation": {"across c": 5.37, "along c": 6.01}, "birefringence_at_long_wavelengths": 0.05, "birefringence_at_589_nm": 0.64, "abbe_number": null, "onset_of_direct_absorption_at_1_per_μm_eV": 1.16, "onset_above_band_gap_eV": 0.67, "onset_of_direct_absorption_at_10_per_μm_eV": 1.37, "direct_absorption_at_589_nm_per_μm": 57, "efficiency_of_an_ideal_solar_cell_0.5_μm_thick_by_direct_absorption_percent": 8.9}, "structure": {"cell": {"a": 4.355, "c": 62.169}, "sites": [["Bi", "3a", 0, 0, 0], ["Bi", "3a", 0, 0, 0.1032], ["Bi", "3a", 0, 0, 0.5028], ["In", "3a", 0, 0, 0.6027], ["Te", "3a", 0, 0, 0.1972], ["Te", "3a", 0, 0, 0.3001], ["Te", "3a", 0, 0, 0.4086], ["Te", "3a", 0, 0, 0.6944], ["Te", "3a", 0, 0, 0.8028], ["Te", "3a", 0, 0, 0.9127]], "relaxed_in": "r²SCAN+rVV10", "starting_structure": "a calculated one, made by putting other elements into a structure from the Materials Project or the Crystallography Open Database and relaxing it with the learned potential PET-OMat"}, "ground_state": {"method": "r²SCAN+rVV10", "program": "dft", "energy_above_hull_meV_per_atom": 11, "magnetic_order": "none"}, "notes_on_the_results": {"notes": ["Spin–orbit coupling takes much of HSE06's gap, so this spectrum, which lacks it, may be far from the real one.", "Every transition is moved up by 0.15 eV, which makes the least direct gap 0.95 eV, as in HSE06. The band gap in HSE06 is 0.49 eV, and without phonons nothing is absorbed between the two.", "The transition across r²SCAN+rVV10's least direct gap, at the zone-boundary point k = (0, 0, 1.5), is weak: its Kane energy 2|p|²/m is 0.64 eV, as a mean over polarisations (0.00 across c and 1.9 along c). The first transition at that point whose mean Kane energy is 1 eV or more lies 0.41 eV higher.", "The polarisations' onsets lie close together: their spread, from where one reaches 1 per μm to where all do, is 0.02 eV.", "Up to 8 eV, the mean ε₂, smoothed, has peaks of 44 at 2.6 eV and 5.5 at 7.3 eV.", "Light of 589 nm lies above the direct gap, so the index there is the real part of a complex one, which we haven't tested and which can change fast with the wavelength. The mean index doesn't rise from 656 nm to 486, where it is 5.58 and 5.24, so it has no Abbe number.", "Sunlight (AM1.5G) offers 66.8 mA/cm² above the band gap of 0.49 eV, of which a film 500 nm thick on a mirror, with no reflection at its front, absorbs 43.4 by direct transitions. With only the radiative loss of a perfect absorber with that gap, a film's efficiency would be 8.9%. With so indirect a gap a real film also absorbs with a phonon's help, as silicon does, and could be far more efficient.", "Spin–orbit coupling, which is left out, leaves little or no band gap, and may move the onsets too. A solar cell's efficiency could be far from this one."]}, "run_times": {"this_property": ["HSE06 single point with band energies, 2 runs (10 atoms, 49 k-points): 39 s (bands at 3 k-points) and 61 s (bands at 7 k-points) on 16 vCPUs (AMD EPYC).", "r²SCAN+rVV10 single point with independent-particle optics, 2 runs (10 atoms, 121 k-points): 61 s (1 k-point for the optics, 17 empty bands) and 8.0 min (59 empty bands) on 4 vCPUs (Intel Xeon).", "Together these used 63 vCPU-minutes."]}}